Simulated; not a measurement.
{"property": "formation energy and charge levels of a defect in a 2D semiconductor or insulator", "host": "monolayer h-BN (honeycomb)", "formula": "BN", "defect": "Be on a site of B beside a vacancy on a site of N", "symbol": "Be_B–v_N", "series": ["Atoms on a site of B, beside a vacancy on a site of N, in monolayer h-BN, with what is put in changing", "Monolayers with Be on the site of a cation beside a vacancy on the site of an anion, with the host changing"], "method": "Plane-wave PAW DFT in our DFT code, on a free-standing monolayer that repeats only in its plane, with no symmetry and no vibrations. r²SCAN+rVV10 made 62 rough relaxations in a cell of 50 sites at one k-point, from different sites, remade bonds, random moves and net spins, and from the lowest neutral shapes among 120 relaxations in a learned potential. The search had no starts from the learned potential PET-MAD. In 3,051 other cases its starts gave a neutral form over 0.1 eV (4% of a typical gap) below the other first starts' in 1.0%, and such a form of another defect in 2.4%. That test covered only neutral states. r²SCAN+rVV10 relaxed the lowest few at each charge in the main cell of 162 sites at Γ, and HSE06, which has no dispersion here, relaxed the lowest few of those, and each charge's shape at the next. r²SCAN+rVV10 also tried HSE06's lowest. rev-vdW-DF2 relaxed only r²SCAN+rVV10's lowest, or failing that HSE06's. Each of these three functionals has its own lattice, which is held. Forces were brought under 0.025 eV/Å. The charges from −2 to +2 were tried. The screened hybrid is a single point on HSE06's structure. It is r²SCAN with a share of exact exchange that follows the sheet's calculated screening, from 18% at short range to 100% at long range. Spin–orbit coupling is only in the values that name it, which are single points with any moment along the normal. Each listed charge's lowest state in the main cell was tested by our DFT code's search for lower electronic states. A charged cell is corrected to a lone defect by our own form of the dielectric-slab correction (after Komsa and others, Phys. Rev. X 4, 031044), with r²SCAN+rVV10's static polarisabilities and the far atoms' potentials.", "lab_check_and_known_error": "This kind missed its lab check for levels, sites and ionisation energies, and passed it for the type of doping. The levels were measured by tunnelling in Mo and W dichalcogenides on substrates, while these sheets are free, and are themselves uncertain by 0.1 to 0.35 eV. With spin–orbit shifts added, HSE06's one-electron levels missed 21 measured depths by 0.30 eV on average (14% of the gap, against a mark of 10%), mostly by being shallower, and ordered 87% of clearly different pairs rightly. Its charge transition levels missed 12 by 0.29 eV (15%), the screened hybrid's by 0.27 (14%), and both ordered only 55% rightly. HSE06 had the measured type of doping in 24 of 26 cases, and the site, shape or spin in 10 of 14, some of them measured on thicker crystals, and two hosts' ionisation energies missed by 3% on average. Before doubtful measurements were set aside those were 25 of 29, 10 of 15 and, for three hosts, 6%. No formation energy was checked against a measurement. In r²SCAN+rVV10, and mostly in Mo and W dichalcogenides, a cell about twice as large moved formation energies and levels by 0.02 eV on average (under 1% of the mean energy or gap), though a shallow carrier's can move by 0.2. In that functional VASP repeated 49 formation energies to 0.02 eV on average (0.7% of their mean size), and 99 levels to under 0.01 eV (0.3% of the gap). In 59 cases from across this kind, a search with three times the starts found an HSE06 state that was over 0.1 eV lower (4% of a typical gap) at 10 of 195 charges, by up to 0.85 eV, though at none in a Mo or W dichalcogenide.", "definitions": "A defect counts as named while its guests stay near their sites and no other atom leaves its own by most of a bond. Other defects of the same atoms, such as swaps, weren't searched in full. Charge transition levels are thermodynamic, between the lowest shapes and spins found at each charge, and include the weakly screened energy of charging a sheet in vacuum. Of the band gaps, only the screened hybrid's and G₀W₀'s have that energy too, so a level just beyond another method's edge (a negative depth) can be inside a free sheet's gap. The screened hybrid's depths can be a few tenths of an eV too large, as its gap is mostly wider than G₀W₀'s and lacks spin–orbit coupling. A substrate or a dielectric would narrow the gap, and make donors and acceptors shallower. A carrier spreads over the cell if its mean weight on the outer half of the atoms is over 60% of that on all. A charge that is only such a carrier isn't counted, and a method that doesn't hold a charge has no value for its levels. A defect that is positive at mid-gap acts as a donor, and one that is negative as an acceptor, while a neutral one may still be a deep trap. There two charges are given where a level lies within 0.1 eV, and a neutral defect's spread carrier counts as given up. The screening length is 2π times the in-plane polarisability. One-electron levels are Kohn–Sham eigenvalues above that method's valence band, aligned by the far atoms with no charge correction. They're among the ten bands on either side of the last filled one, less those that spread over the cell. Without spin or spin–orbit coupling each holds two electrons. HSE06's solid reservoirs have r²SCAN+rVV10's cells, which are scaled to its own minimum unless they hold layers, chains or molecules. In a limit that is rich in one of the host's elements, the monolayer sets the other's, and no further compound is considered. A method in which the monolayer is unstable against its elements has no such limits. Heights count from the bent sheet, and nearest atoms are in Å from the defect's middle, with z along the normal. Moments are Hirshfeld's. A small v is a vacancy.", "notes": ["The bottom of this sheet's conduction band is a weakly bound state near the vacuum level, so depths from it are less sure.", "At the charge +2, HSE06 didn't hold a further hole at the defect.", "At the charge +1, HSE06 didn't hold a further hole at the defect.", "In HSE06 the level to the charge -2 lies well inside the conduction band, and isn't listed."], "host_values": {"lattice_constants_Å": {"HSE06": [2.495], "r²SCAN+rVV10": [2.499], "rev-vdW-DF2": [2.509]}, "bonds_in_HSE06_Å": {"B–N": [1.44]}, "band_gap_eV": {"HSE06": 5.67, "screened hybrid": 7.72, "r²SCAN+rVV10": 5.21, "rev-vdW-DF2": 4.36, "r²SCAN+rVV10 with spin–orbit coupling": 5.21, "G₀W₀ from r²SCAN, on HSE06's structure": 7.34}, "valence_band_from_the_vacuum_eV": {"HSE06": -6.57, "screened hybrid": -7.85, "r²SCAN+rVV10": -6.04, "rev-vdW-DF2": -5.97, "r²SCAN+rVV10 with spin–orbit coupling": -6.04}, "static_screening_length_in_r²SCAN+rVV10_Å": 8.6, "formation_energy_eV_per_formula_unit": {"HSE06": -2.67, "r²SCAN+rVV10": -2.69, "rev-vdW-DF2": -2.55}}, "formation_energy_when_neutral_eV": {"from hcp Be, α-B and N₂ gas": {"HSE06": 6.46, "r²SCAN+rVV10": 6.48, "rev-vdW-DF2": 6.16}, "on the two limits": "They are lower bounds, since a guest's own compounds with the host's elements may form first, which can raise them by several eV.", "B-rich, with Be from hcp Be": {"HSE06": 3.79, "r²SCAN+rVV10": 3.79, "rev-vdW-DF2": 3.61}, "N-rich, with Be from hcp Be": {"HSE06": 3.79, "r²SCAN+rVV10": 3.79, "rev-vdW-DF2": 3.61}}, "energy_to_part_it_into_its_two_neutral_defects_eV": {"HSE06": 5.51, "r²SCAN+rVV10": 5.0, "rev-vdW-DF2": 4.76}, "charge_with_the_Fermi_level_at_mid_gap": {"HSE06": "0", "screened hybrid": "0", "r²SCAN+rVV10": "0", "rev-vdW-DF2": "0"}, "charges_stable_within_the_gap": {"HSE06": [0, -1], "screened hybrid": [0, -1]}, "charge_transition_levels": [{"transition": "(0/-1)", "from_the_vacuum_eV": {"HSE06": -1.67, "screened hybrid": -1.7, "r²SCAN+rVV10": -1.75, "rev-vdW-DF2": -1.97, "r²SCAN+rVV10 with spin–orbit coupling": -1.75}, "above_the_valence_band_eV": {"HSE06": 4.9, "screened hybrid": 6.15, "r²SCAN+rVV10": 4.29, "rev-vdW-DF2": 4.0, "r²SCAN+rVV10 with spin–orbit coupling": 4.29}, "below_the_conduction_band_eV": {"HSE06": 0.77, "screened hybrid": 1.57, "r²SCAN+rVV10": 0.91, "rev-vdW-DF2": 0.36, "r²SCAN+rVV10 with spin–orbit coupling": 0.91}}], "agreement_of_the_methods": "HSE06, r²SCAN+rVV10 and rev-vdW-DF2 agree on the sign of the formation energy from the elements, and span 0.32 eV, or 5% of the largest. HSE06, screened hybrid, r²SCAN+rVV10 and rev-vdW-DF2 agree on its charge at mid-gap. From the vacuum, the 4 functionals' (0/-1) levels span 0.30 eV, or 5% of HSE06's gap.", "states": [{"charge": 0, "method": "HSE06", "net_spin_μB": 0, "structure": "One Be lies 0.12 Å sideways from a site of B, with 2 N at 1.54 Å. A site of N is empty, and around it B–B is 2.37 Å, against 2.50 Å in the perfect sheet. The two sites are 1.44 Å apart.", "Bader_charges_e": ["Be +1.68"], "one_electron_levels_in_the_gap_eV": {"HSE06": ["4.44: empty, 70% on B, 19% on N, 11% on Be"], "r²SCAN+rVV10 with spin–orbit coupling": ["0.12 (×2): filled", "3.68 (×2): empty", "4.89 (×2): empty"]}, "nearest_atoms": ["Be 0.00 -0.66 0.03", "B -1.18 1.38 0.01", "B 1.18 1.38 0.01", "N 1.30 -1.50 0.04", "N -1.30 -1.50 0.04", "N 2.43 0.67 0.02", "N -2.43 0.67 0.01", "N -1.23 2.81 -0.01", "N 1.23 2.81 0.00", "B 1.25 -2.92 0.04", "B -1.25 -2.92 0.04", "B 2.50 -0.80 0.03", "B -2.50 -0.80 0.03", "N 0.00 -3.65 0.05", "B 0.00 3.56 -0.01"]}, {"charge": -1, "method": "HSE06", "net_spin_μB": 1, "structure": "One Be lies 0.18 Å sideways from a site of B, with 2 N at 1.57 Å. A site of N is empty, and around it B–B is 2.09 Å, against 2.50 Å in the perfect sheet. The two sites are 1.44 Å apart.", "largest_moments_μB": ["B 0.27", "B 0.27", "Be 0.12"], "Bader_charges_e": ["Be +1.67"], "one_electron_levels_in_the_gap_eV": {"HSE06": ["0.44: up, filled, 84% on N, 12% on B", "0.65: up, filled, 83% on N, 16% on B", "4.01: up, filled, 70% on B, 20% on N, 11% on Be", "0.46: down, filled, 84% on N, 12% on B", "0.67: down, filled, 83% on N, 16% on B", "5.49: down, empty, 71% on B, 17% on N, 12% on Be"], "r²SCAN+rVV10 with spin–orbit coupling": ["0.45 (×2): filled", "0.65 (×2): filled", "3.64: filled", "4.80: empty"]}, "charge_correction_eV": 0.9, "nearest_atoms": ["Be 0.00 -0.63 0.01", "B -1.05 1.32 0.00", "B 1.05 1.32 0.00", "N 1.29 -1.53 0.00", "N -1.29 -1.53 0.02", "N 2.39 0.63 0.00", "N -2.39 0.63 0.01", "N 1.20 2.78 0.00", "N -1.20 2.78 0.00", "B 1.25 -2.94 0.00", "B -1.25 -2.94 0.02", "B 2.49 -0.82 -0.01", "B -2.49 -0.82 0.02", "N 0.00 -3.68 0.01", "B 0.00 3.54 0.00"]}], "run_times": ["r²SCAN+rVV10 single point in our DFT code (50 atoms): 9 s on 4 vCPUs (AMD EPYC).", "r²SCAN+rVV10 rough relaxations of the search, up to eight in turn, in our DFT code, 14 runs (49 atoms): 26 to 1,404 s each on 4 vCPUs (AMD EPYC 9755).", "relaxations with a learned potential, and not DFT (49 atoms): 5 s on one shared H100.", "r²SCAN+rVV10 single point in our DFT code, 5 runs (161 to 162 atoms): 28 to 643 s each on 16 vCPUs (AMD EPYC, AMD EPYC 9755).", "r²SCAN+rVV10 relaxation in our DFT code, 5 runs (161 atoms): 96 to 1,262 s each on 16 vCPUs (AMD EPYC 9755, Intel Xeon 6975P-C).", "HSE06 single point in our DFT code (162 atoms): 16 s on one H200.", "HSE06 relaxation in our DFT code, 9 runs (161 atoms): 17 to 77 s each on one H100.", "HSE06 search for a lower electronic state in our DFT code, 3 runs (161 atoms): 36 to 67 s each on one H100.", "r²SCAN+rVV10 search for a lower electronic state in our DFT code, 3 runs (161 atoms): 175 to 7,335 s each on 16 vCPUs (AMD EPYC 9755).", "screened hybrid single point in our DFT code (162 atoms): 33 s on one H200.", "screened hybrid single point with a search for a lower electronic state in our DFT code, 3 runs (161 atoms): 40 to 106 s each on one H100.", "rev-vdW-DF2 single point in our DFT code (162 atoms): 27 s on 16 vCPUs (AMD EPYC).", "rev-vdW-DF2 relaxation with a search for a lower electronic state in our DFT code, 3 runs (161 atoms): 142 to 1,178 s each on 16 vCPUs (AMD EPYC 9755).", "r²SCAN+rVV10 spin–orbit single point in our DFT code (162 atoms): 14 s on one H200.", "r²SCAN+rVV10 spin–orbit single point with a search for a lower electronic state in our DFT code, 3 runs (161 atoms): 14 to 56 s each on one H100."]}